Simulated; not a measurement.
{"material": "amorphous In₂Si₂O₇ on monolayer WSe₂", "family": "amorphous insulators on monolayer channels", "design": {"channel": "WSe2", "host": "Si", "guest": "In", "share": 0.5, "nitrogen": 0}, "what": "one periodic stack of amorphous In₂Si₂O₇ and monolayer WSe₂, with two interfaces", "formula": "In26W12H8O95Se24Si26", "method": "A stack is periodic, with one perfect trigonal prismatic sheet of 12 formula units between the two faces of a film of the insulator. The film was melted and quenched alone by the learned potential PET-MAD, with every mass set to 25 u, and four hydrogens on each face, which extra anions balance (two H₂O in an oxide). Restraints kept it within 21 Å, the anions apart, and each hydrogen on an anion near its face. That potential, with D3's dispersion, laid the sheet on the film and set the stack's height. Then r²SCAN+rVV10 relaxed its atoms for up to about eight steps at Γ, and r²SCAN at one other k-point lined up the sheet and the film's middle by the potentials at their atoms. The insulator's edges are medians over 6 cells of the glass alone, which PET-MAD quenched and r²SCAN relaxed. They are from PBE0 with 1/ε∞ of exact exchange, in one snapshot of PET-MAD's zero-point and 300 K vibrations. The sheet is cut from the 2H crystal, as r²SCAN+rVV10 relaxes that. Its edges are the free sheet's in HSE06, each moved as spin–orbit coupling moves r²SCAN's. The code is our DFT code, but for the crystal, the spin–orbit shifts and the glass's ε∞, which are VASP's.", "check_against_measurements": {"summary": "This method failed its check, against 20 barriers for holes by photoemission on MoS₂ and WS₂ of one or more layers. A change of insulator was 1.31 eV off (root mean square), where 0.5 was allowed and predicting no change gives 1.28. The values were 1.0 eV off, and the worst, one each of TiO₂ and ZnO, 2.5 eV. Three changes of channel on silica were 0.95 eV off, against 0.57. Six conduction edges by internal photoemission were from 0.4 eV too low to 1.4 eV too high. These figures are from before hydrogen was tethered to the anions in the melt. The channel's gap, which the barrier for electrons subtracts, is unchecked, as are the density, the permittivity and the bonds.", "properties": {}}, "caveats": ["The barriers rest on the dipoles of the film's faces, which the potential and the assumed amount of hydrogen set, and the standard errors leave that out. The potential feels no long-range field, and nothing keeps a film unpolarised. So a stack's barriers are for the film's middle, between faces whose own can differ by 2 eV. An insulator that is grown on a sheet may meet it quite differently, and its screening of the sheet's gap isn't included.", "A stack has a gap if r²SCAN gives it over 0.3 eV at its one k-point. The others are averaged in, and the mean is unsound if they are the majority.", "By our own rule, a cell is partly crystallised if its cations' strongest Bragg peak is over half a perfect crystal's. Glassy ones have 0.15 to 0.4 of it, and some lie between.", "The hybrid's gaps of these glasses can miss those of real films by about 2 eV either way. Silica's is 9.9 eV against a measured 8.9 (Afanas'ev and Stesmans, 2000).", "The quick quench leaves defects in some films, such as molecules of water, or silicon with under four anions."], "against_photoemission": "This very pair wasn't compared. In the check's SiO₂ on multilayer WSe₂, the insulator's conduction edge over the channel's valence edge is 0.41 eV below one group's measured value. This design may miss by another amount.", "this_stack": {"electron_barrier_ev": -1.298, "hole_barrier_ev": 4.723, "r2scan_gap_at_one_k_point_ev": 0.225}, "mean_of_all_stacks": {"electron_barrier_ev": -0.42, "hole_barrier_ev": 3.853, "percent_with_a_gap": 93.75}, "partly_crystallised": false, "strongest_bragg_peak_of_the_cations": 0.226, "closest_pair_across_without_hydrogen": {"atoms": "Se–O", "angstrom": 2.93}, "hydrogens_on_no_anion": 0, "oxygens_with_two_or_more_hydrogens": 0, "silicons_with_under_four_anions": 0, "quench_ps": 14.7, "structure_from_learned_potential": {"lattice_angstrom": [[11.424, 0.0, 0.0], [-5.712, 9.894, 0.0], [0.0, 0.0, 26.252]], "sites_fractional": [["W", 0.1644, 0.6639, 0.0568], ["Se", 0.8303, 0.3291, 0.9937], ["Se", 0.8311, 0.3289, 0.1206], ["W", 0.3306, 0.996, 0.058], ["Se", 0.9969, 0.663, 0.9939], ["Se", 0.9986, 0.6624, 0.1204], ["W", 0.164, 0.1619, 0.0586], ["Se", 0.8298, 0.8277, 0.995], ["Se", 0.8316, 0.8309, 0.1205], ["W", 0.3313, 0.4964, 0.0579], ["Se", 0.9989, 0.1622, 0.9942], ["Se", 0.9963, 0.1631, 0.1209], ["W", 0.4978, 0.8299, 0.0575], ["Se", 0.1651, 0.4972, 0.9939], ["Se", 0.1623, 0.4963, 0.1194], ["W", 0.4988, 0.3288, 0.0593], ["Se", 0.1639, 0.9962, 0.9944], ["Se", 0.1635, 0.995, 0.1217], ["W", 0.6635, 0.6621, 0.0585], ["Se", 0.3327, 0.3275, 0.9969], ["Se", 0.3305, 0.33, 0.122], ["W", 0.8305, 0.9968, 0.0573], ["Se", 0.4979, 0.662, 0.9945], ["Se", 0.4969, 0.6634, 0.1214], ["W", 0.6637, 0.1622, 0.0573], ["Se", 0.3319, 0.8311, 0.9941], ["Se", 0.3306, 0.8288, 0.121], ["W", 0.831, 0.4958, 0.0577], ["Se", 0.497, 0.163, 0.9945], ["Se", 0.4981, 0.1613, 0.1218], ["W", 0.9982, 0.8292, 0.0578], ["Se", 0.6633, 0.4955, 0.9951], ["Se", 0.6661, 0.4971, 0.1219], ["W", 0.9968, 0.329, 0.0567], ["Se", 0.6644, 0.9958, 0.9936], ["Se", 0.6641, 0.9966, 0.1206], ["Si", 0.5617, 0.3531, 0.6255], ["O", 0.977, 0.464, 0.4514], ["Si", 0.132, 0.5601, 0.4326], ["O", 0.7543, 0.4789, 0.2678], ["O", 0.5038, 0.5356, 0.5119], ["In", 0.7152, 0.0574, 0.6716], ["O", 0.7402, 0.6051, 0.7406], ["O", 0.4291, 0.2568, 0.4931], ["O", 0.8923, 0.7125, 0.2171], ["O", 0.8281, 0.9226, 0.7982], ["O", 0.8072, 0.8638, 0.3776], ["Si", 0.3201, 0.9654, 0.3851], ["O", 0.0416, 0.1496, 0.3627], ["In", 0.9269, 0.9484, 0.6182], ["O", 0.4107, 0.1354, 0.3843], ["O", 0.1655, 0.1728, 0.8445], ["O", 0.9498, 0.9872, 0.536], ["Si", 0.6659, 0.0941, 0.7949], ["O", 0.2028, 0.0745, 0.5231], ["O", 0.6442, 0.2164, 0.2843], ["In", 0.3441, 0.5445, 0.6592], ["O", 0.0519, 0.4116, 0.5492], ["Si", 0.427, 0.116, 0.7541], ["O", 0.4571, 0.9826, 0.5266], ["Si", 0.4353, 0.8272, 0.3183], ["In", 0.3309, 0.5457, 0.4973], ["O", 0.5382, 0.6829, 0.6415], ["Si", 0.2997, 0.2367, 0.525], ["O", 0.6555, 0.8116, 0.8761], ["O", 0.8876, 0.704, 0.4131], ["Si", 0.1295, 0.6171, 0.3178], ["O", 0.1306, 0.4968, 0.6476], ["In", 0.119, 0.6214, 0.7221], ["O", 0.0987, 0.4658, 0.3046], ["O", 0.2802, 0.7232, 0.298], ["O", 0.5195, 0.9321, 0.2719], ["O", 0.0412, 0.1751, 0.623], ["O", 0.3064, 0.9484, 0.4467], ["O", 0.4507, 0.1018, 0.6938], ["In", 0.93, 0.6687, 0.573], ["O", 0.2226, 0.3117, 0.5001], ["O", 0.8649, 0.4626, 0.5983], ["In", 0.8462, 0.8506, 0.2505], ["O", 0.4036, 0.2476, 0.7633], ["Si", 0.4065, 0.6093, 0.7651], ["O", 0.5112, 0.7484, 0.3338], ["O", 0.1297, 0.671, 0.5743], ["Si", 0.3913, 0.2544, 0.3552], ["O", 0.177, 0.037, 0.6808], ["O", 0.4212, 0.9155, 0.3646], ["O", 0.4679, 0.6914, 0.4409], ["In", 0.2215, 0.2747, 0.7775], ["O", 0.585, 0.9789, 0.8386], ["O", 0.831, 0.4423, 0.8029], ["O", 0.4578, 0.3627, 0.665], ["O", 0.859, 0.9087, 0.6999], ["O", 0.0545, 0.8202, 0.5141], ["Si", 0.9271, 0.3763, 0.8075], ["O", 0.1509, 0.9171, 0.8575], ["O", 0.7562, 0.9691, 0.6131], ["O", 0.5286, 0.345, 0.3234], ["Si", 0.837, 0.4182, 0.6581], ["O", 0.1853, 0.9023, 0.3532], ["In", 0.2501, 0.8338, 0.5184], ["O", 0.788, 0.7274, 0.6095], ["O", 0.0303, 0.4358, 0.8556], ["In", 0.2424, 0.2165, 0.6476], ["Si", 0.1104, 0.1485, 0.3078], ["O", 0.2498, 0.4929, 0.2226], ["O", 0.7707, 0.3915, 0.3587], ["O", 0.0411, 0.9186, 0.7683], ["O", 0.3021, 0.981, 0.7758], ["O", 0.8163, 0.2128, 0.812], ["Si", 0.8803, 0.6331, 0.2697], ["O", 0.726, 0.7693, 0.4666], ["In", 0.8546, 0.3736, 0.5217], ["Si", 0.5309, 0.8183, 0.8484], ["Si", 0.9406, 0.9763, 0.7536], ["Si", 0.1452, 0.5395, 0.5861], ["Si", 0.6753, 0.3608, 0.3104], ["O", 0.3122, 0.4834, 0.8029], ["O", 0.8213, 0.7214, 0.8534], ["O", 0.0224, 0.1399, 0.7441], ["O", 0.0185, 0.6393, 0.2887], ["In", 0.1581, 0.2738, 0.4214], ["In", 0.6093, 0.4365, 0.5028], ["O", 0.2996, 0.9684, 0.6122], ["Si", 0.7542, 0.7216, 0.4105], ["Si", 0.4506, 0.0642, 0.6337], ["O", 0.0204, 0.9936, 0.289], ["In", 0.6338, 0.9932, 0.5553], ["O", 0.6764, 0.0209, 0.7442], ["O", 0.3243, 0.4552, 0.3157], ["O", 0.7302, 0.915, 0.221], ["In", 0.4939, 0.1218, 0.4691], ["O", 0.9164, 0.974, 0.8924], ["O", 0.6775, 0.3053, 0.4696], ["O", 0.1145, 0.2592, 0.2682], ["O", 0.5683, 0.1596, 0.7828], ["In", 0.6056, 0.6575, 0.5722], ["O", 0.2626, 0.1755, 0.3178], ["Si", 0.2026, 0.4229, 0.2788], ["In", 0.0258, 0.2954, 0.6905], ["O", 0.0892, 0.7244, 0.7894], ["O", 0.3356, 0.2954, 0.5812], ["In", 0.5689, 0.4223, 0.7352], ["In", 0.8763, 0.6349, 0.7993], ["O", 0.5641, 0.7938, 0.5315], ["In", 0.0011, 0.8757, 0.3609], ["O", 0.493, 0.5624, 0.7302], ["Si", 0.6006, 0.8031, 0.4704], ["O", 0.511, 0.747, 0.7927], ["O", 0.6687, 0.9625, 0.4564], ["O", 0.7997, 0.1817, 0.546], ["O", 0.8225, 0.5464, 0.5058], ["O", 0.232, 0.3522, 0.6999], ["O", 0.678, 0.378, 0.6699], ["In", 0.9943, 0.2007, 0.5426], ["O", 0.1912, 0.8069, 0.69], ["In", 0.8638, 0.0247, 0.4275], ["O", 0.3123, 0.6363, 0.7255], ["O", 0.6231, 0.4671, 0.5831], ["Si", 0.1727, 0.9059, 0.6539], ["O", 0.2244, 0.6612, 0.4782], ["O", 0.1193, 0.6288, 0.3801], ["O", 0.0271, 0.4094, 0.7563], ["Si", 0.0552, 0.9602, 0.5014], ["O", 0.8502, 0.7238, 0.3105], ["In", 0.8325, 0.5028, 0.4212], ["In", 0.6971, 0.7128, 0.6881], ["O", 0.5437, 0.9972, 0.6281], ["O", 0.0345, 0.9859, 0.442], ["In", 0.2311, 0.5356, 0.869], ["O", 0.6277, 0.5798, 0.3949], ["Si", 0.8075, 0.8543, 0.8552], ["O", 0.3877, 0.732, 0.8776], ["O", 0.2165, 0.4798, 0.423], ["O", 0.3017, 0.5705, 0.5768], ["O", 0.3606, 0.3392, 0.398], ["O", 0.0377, 0.8447, 0.6192], ["Si", 0.1502, 0.8877, 0.7972], ["O", 0.9744, 0.2051, 0.4616], ["O", 0.9277, 0.5425, 0.6937], ["O", 0.2663, 0.3972, 0.9047], ["In", 0.4465, 0.5699, 0.373], ["O", 0.8401, 0.2751, 0.6675], ["O", 0.5184, 0.2058, 0.6019], ["H", 0.2923, 0.5898, 0.2232], ["H", 0.5386, 0.0245, 0.2758], ["H", 0.7261, 0.2131, 0.2798], ["H", 0.6637, 0.9153, 0.2442], ["H", 0.3624, 0.4321, 0.9052], ["H", 0.1996, 0.2443, 0.8706], ["H", 0.994, 0.0468, 0.8749], ["H", 0.1643, 0.0072, 0.8636]]}, "structure_after_r2scan": {"lattice_angstrom": [[11.424, 0.0, 0.0], [-5.712, 9.894, 0.0], [0.0, 0.0, 26.252]], "sites_fractional": [["W", 0.2127, 0.7089, 0.0593], ["Se", 0.8785, 0.374, 0.9963], ["Se", 0.8793, 0.3735, 0.1237], ["W", 0.3791, 0.0406, 0.0604], ["Se", 0.045, 0.7078, 0.996], ["Se", 0.0479, 0.7068, 0.1239], ["W", 0.2114, 0.2067, 0.0607], ["Se", 0.8774, 0.8716, 0.9984], ["Se", 0.8798, 0.8752, 0.1239], ["W", 0.3795, 0.5409, 0.0605], ["Se", 0.045, 0.2055, 0.9964], ["Se", 0.0456, 0.2083, 0.1243], ["W", 0.5459, 0.874, 0.0603], ["Se", 0.2125, 0.5415, 0.9964], ["Se", 0.2113, 0.5414, 0.1228], ["W", 0.5472, 0.3732, 0.0612], ["Se", 0.2117, 0.0403, 0.9969], ["Se", 0.2128, 0.0406, 0.1244], ["W", 0.7107, 0.7051, 0.0617], ["Se", 0.3817, 0.3731, 0.9987], ["Se", 0.3791, 0.3738, 0.1245], ["W", 0.8787, 0.0417, 0.0606], ["Se", 0.5466, 0.7068, 0.9971], ["Se", 0.5441, 0.7071, 0.1248], ["W", 0.7121, 0.2068, 0.06], ["Se", 0.3805, 0.8758, 0.9962], ["Se", 0.3787, 0.8735, 0.1239], ["W", 0.8797, 0.5412, 0.0604], ["Se", 0.5455, 0.2072, 0.9967], ["Se", 0.5462, 0.206, 0.1244], ["W", 0.0466, 0.873, 0.0608], ["Se", 0.7121, 0.5406, 0.9972], ["Se", 0.7125, 0.5387, 0.1247], ["W", 0.045, 0.3728, 0.0596], ["Se", 0.7128, 0.0402, 0.9962], ["Se", 0.7116, 0.0414, 0.1239], ["Si", 0.5526, 0.3503, 0.6235], ["O", 0.9635, 0.4532, 0.4506], ["Si", 0.1192, 0.5495, 0.4324], ["O", 0.736, 0.4557, 0.2626], ["O", 0.4838, 0.5238, 0.5158], ["In", 0.7046, 0.0504, 0.6707], ["O", 0.729, 0.6014, 0.7417], ["O", 0.4264, 0.2539, 0.4933], ["O", 0.8839, 0.6941, 0.2143], ["O", 0.8185, 0.9209, 0.7969], ["O", 0.7875, 0.8312, 0.38], ["Si", 0.3052, 0.9415, 0.3842], ["O", 0.0236, 0.1274, 0.3618], ["In", 0.9191, 0.9463, 0.6171], ["O", 0.4044, 0.1121, 0.3797], ["O", 0.1541, 0.1664, 0.8428], ["O", 0.9489, 0.9863, 0.5354], ["Si", 0.6565, 0.092, 0.7941], ["O", 0.199, 0.0631, 0.5166], ["O", 0.6108, 0.1907, 0.274], ["In", 0.3359, 0.5436, 0.6616], ["O", 0.046, 0.4095, 0.5482], ["Si", 0.4173, 0.1132, 0.753], ["O", 0.4524, 0.9802, 0.5238], ["Si", 0.4125, 0.7963, 0.3175], ["In", 0.3179, 0.5404, 0.4991], ["O", 0.53, 0.6832, 0.6433], ["Si", 0.2908, 0.2256, 0.5231], ["O", 0.6513, 0.8162, 0.8763], ["O", 0.8725, 0.6713, 0.4105], ["Si", 0.1088, 0.5944, 0.3135], ["O", 0.1209, 0.4935, 0.6481], ["In", 0.1087, 0.6183, 0.7232], ["O", 0.0722, 0.4465, 0.2926], ["O", 0.259, 0.7022, 0.2945], ["O", 0.5042, 0.9042, 0.2735], ["O", 0.0327, 0.1731, 0.6217], ["O", 0.2955, 0.9382, 0.446], ["O", 0.4409, 0.0975, 0.6926], ["In", 0.9181, 0.6628, 0.573], ["O", 0.2115, 0.2989, 0.499], ["O", 0.8595, 0.4588, 0.5992], ["In", 0.8395, 0.8369, 0.2411], ["O", 0.3919, 0.2436, 0.7611], ["Si", 0.3969, 0.6071, 0.7672], ["O", 0.4785, 0.7057, 0.3305], ["O", 0.1215, 0.6673, 0.5742], ["Si", 0.3789, 0.2306, 0.3541], ["O", 0.1681, 0.0317, 0.6796], ["O", 0.3992, 0.8807, 0.3656], ["O", 0.4642, 0.6795, 0.4412], ["In", 0.2106, 0.2769, 0.7784], ["O", 0.5743, 0.9768, 0.8374], ["O", 0.8253, 0.4412, 0.8037], ["O", 0.4489, 0.3632, 0.6626], ["O", 0.8512, 0.909, 0.6989], ["O", 0.0431, 0.8104, 0.5142], ["Si", 0.9202, 0.3735, 0.8081], ["O", 0.1399, 0.9105, 0.8572], ["O", 0.7492, 0.9683, 0.611], ["O", 0.5128, 0.3267, 0.3208], ["Si", 0.8267, 0.4143, 0.6588], ["O", 0.1682, 0.8798, 0.3539], ["In", 0.2411, 0.83, 0.5182], ["O", 0.7777, 0.7237, 0.6105], ["O", 0.0253, 0.4328, 0.8552], ["In", 0.2316, 0.2133, 0.6482], ["Si", 0.0931, 0.1228, 0.3075], ["O", 0.2804, 0.4705, 0.235], ["O", 0.7499, 0.3547, 0.351], ["O", 0.034, 0.9203, 0.7675], ["O", 0.2926, 0.9779, 0.7748], ["O", 0.8069, 0.2101, 0.8113], ["Si", 0.8583, 0.6111, 0.2669], ["O", 0.7167, 0.7447, 0.4713], ["In", 0.8457, 0.3727, 0.5219], ["Si", 0.5237, 0.8175, 0.8492], ["Si", 0.9322, 0.9763, 0.753], ["Si", 0.1358, 0.5356, 0.5868], ["Si", 0.6542, 0.3338, 0.3033], ["O", 0.3016, 0.4823, 0.8049], ["O", 0.8149, 0.7244, 0.8534], ["O", 0.0131, 0.1393, 0.7431], ["O", 0.9947, 0.6236, 0.2918], ["In", 0.1518, 0.2689, 0.4161], ["In", 0.6015, 0.4411, 0.4978], ["O", 0.2917, 0.9652, 0.6104], ["Si", 0.7436, 0.6961, 0.4151], ["Si", 0.4428, 0.0604, 0.6327], ["O", 0.0058, 0.968, 0.2884], ["In", 0.6282, 0.9907, 0.553], ["O", 0.6661, 0.0177, 0.7434], ["O", 0.258, 0.4128, 0.3363], ["O", 0.7389, 0.9318, 0.228], ["In", 0.4825, 0.1172, 0.4659], ["O", 0.912, 0.9801, 0.8902], ["O", 0.6683, 0.3016, 0.4646], ["O", 0.0978, 0.2346, 0.2686], ["O", 0.5596, 0.1584, 0.7813], ["In", 0.5931, 0.6496, 0.5744], ["O", 0.2468, 0.1542, 0.3185], ["Si", 0.1812, 0.3956, 0.283], ["In", 0.0155, 0.2925, 0.6898], ["O", 0.0788, 0.7239, 0.7879], ["O", 0.3226, 0.2746, 0.5805], ["In", 0.5569, 0.4186, 0.7339], ["In", 0.866, 0.6318, 0.8009], ["O", 0.5589, 0.7887, 0.5315], ["In", 0.9768, 0.8382, 0.3553], ["O", 0.4793, 0.5564, 0.7311], ["Si", 0.5979, 0.7901, 0.4711], ["O", 0.5056, 0.7441, 0.7937], ["O", 0.6703, 0.9475, 0.4547], ["O", 0.7948, 0.1792, 0.542], ["O", 0.8124, 0.5394, 0.5071], ["O", 0.2224, 0.35, 0.6998], ["O", 0.6681, 0.3774, 0.669], ["In", 0.9911, 0.1989, 0.538], ["O", 0.1832, 0.8004, 0.6874], ["In", 0.8611, 0.0126, 0.4218], ["O", 0.3036, 0.6358, 0.7273], ["O", 0.6153, 0.4629, 0.5808], ["Si", 0.1643, 0.9012, 0.6524], ["O", 0.2119, 0.6583, 0.476], ["O", 0.1051, 0.5997, 0.3761], ["O", 0.0181, 0.4057, 0.756], ["Si", 0.0456, 0.95, 0.4993], ["O", 0.8194, 0.699, 0.3056], ["In", 0.8091, 0.4655, 0.4139], ["In", 0.6896, 0.7119, 0.6897], ["O", 0.5342, 0.9914, 0.6264], ["O", 0.0164, 0.9621, 0.44], ["In", 0.2246, 0.5308, 0.8745], ["O", 0.6117, 0.549, 0.4046], ["Si", 0.8018, 0.858, 0.855], ["O", 0.3811, 0.7295, 0.8784], ["O", 0.2062, 0.4702, 0.429], ["O", 0.2933, 0.5684, 0.578], ["O", 0.3545, 0.3139, 0.3994], ["O", 0.0284, 0.8405, 0.6182], ["Si", 0.1407, 0.8868, 0.7966], ["O", 0.9687, 0.1939, 0.4571], ["O", 0.9171, 0.5381, 0.6946], ["O", 0.2427, 0.3767, 0.9052], ["In", 0.4325, 0.545, 0.3765], ["O", 0.8278, 0.2701, 0.6679], ["O", 0.514, 0.2026, 0.6015], ["H", 0.3249, 0.5676, 0.2345], ["H", 0.5205, 0.9959, 0.2759], ["H", 0.6807, 0.1939, 0.2525], ["H", 0.6559, 0.9022, 0.2474], ["H", 0.3368, 0.4046, 0.9103], ["H", 0.1855, 0.2364, 0.87], ["H", 0.9905, 0.0518, 0.8725], ["H", 0.1502, 0.998, 0.8656]]}, "definitions": "The barrier for holes is the channel's valence edge less the insulator's, and that for electrons is the insulator's conduction edge less the channel's. By our own rule, the glass's valence edge passes over one filled level for every 20 anions, which in oxides usually puts it 0.2 to 0.7 eV under the highest, and with nitrogen can put it further. Its conduction edge passes over up to as many empty levels that are spread over fewer than ten atoms.", "run_times": ["r²SCAN and HSE06 on the channel in our DFT code, 2 runs (3 to 12 atoms): 24 to 45 s each on 16 vCPUs (AMD EPYC, Intel Xeon).", "melt, quench and vibrations of the glass with PET-MAD, 6 runs (121 atoms): 1,505 to 3,036 s each on 4 vCPUs (AMD EPYC, Intel Xeon).", "r²SCAN relaxation of the glass in our DFT code, 6 runs (121 atoms): 483 to 802 s each on 16 vCPUs (AMD EPYC, Intel Xeon).", "levels of the glass in our DFT code, once with HSE06 and twice with dielectric-dependent PBE0, 6 runs (121 atoms): 249 to 633 s each on 16 vCPUs (AMD EPYC, Intel Xeon).", "melt and quench of the film with PET-MAD, 16 runs (155 atoms): 1,065 to 4,003 s each on 4 vCPUs (AMD EPYC, Intel Xeon).", "relaxation of the sheet on the film with PET-MAD and D3, 16 runs (191 atoms): 547 to 1,160 s each on 4 vCPUs (AMD EPYC).", "r²SCAN+rVV10 relaxation of the stack in our DFT code, 16 runs (191 atoms): 89 to 227 s each on 16 vCPUs (AMD EPYC)."]}